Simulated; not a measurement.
{"formula": "Sc12ZrAl3", "space_group": "P4/mmm", "property": "orbital make-up of the electronic states", "method": {"name": "r²SCAN, with Löwdin's projections of the states", "program": "our DFT code", "known_error": "In our tests on 61 crystals, our DFT code and VASP agreed within 0.05 eV on a centre and 1 point on a share nine times in ten, but another choice of orbitals often changes a share by 10 to 60% of itself, and typically moves a centre by 0.1 eV, or by 0.3 for an early metal's d and 0.7 for a metal's p."}, "notes": ["Our DFT code projects the states on free atoms' orbitals, made orthogonal by Löwdin's method, and our own script averages over energy, so counts and shares are approximate.", "A shell's centre is the mean energy of the middle 80% of its filled states, over all its element's atoms, and its marks are the means around their 10% and 90% points. Its count includes its share of the bonds, so a formally empty shell has one too.", "Energies are from the Fermi level, and states are counted down to −17 eV. A shell may have gaps between its marks, so its centre is a mean and needn't be a level. Weight in a distant band can pull a mark far out, and the centre too.", "Densities of states are of both spins, and are converged to about 5%, except beside narrow peaks and in dips. Those at the Fermi level are averaged over about 0.1 eV, so beside a steep edge they take in its tail.", "The rest of the states lies in shells that aren't named, such as most elements' outer s, or in no orbital, as between the atoms. Most metals' empty p shells aren't projected on, so their neighbours' counts and shares take in part of that weight.", "The d shell of Sc is wide enough to take in part of the neighbours' states, so its weight in the filled states and at the Fermi level can be too high.", "The remaining notes are on the crystal's structure and ground state.", "r²SCAN can give a metal moments that are too large, or that the real one lacks, and can choose the wrong order."], "structure": {"cell": {"a": 4.478, "c": 17.956}, "sites": [["Sc", "1a", 0, 0, 0], ["Sc", "1b", 0, 0, 0.5], ["Sc", "2g", 0, 0, 0.2574], ["Sc", "4i", 0, 0.5, 0.13], ["Sc", "4i", 0, 0.5, 0.3759], ["Zr", "1c", 0.5, 0.5, 0], ["Al", "1d", 0.5, 0.5, 0.5], ["Al", "2h", 0.5, 0.5, 0.255]], "relaxed_in": "r²SCAN", "starting_structure": "a calculated one from the Alexandria database"}, "values": {"filled_shells": {"Sc 3d": {"electrons_per_atom": 1.8, "centre_eV": -1.01, "lower_mark_eV": -2.7, "upper_mark_eV": -0.2}, "Zr 4d": {"electrons_per_atom": 3.4, "centre_eV": -0.85, "lower_mark_eV": -2.0, "upper_mark_eV": -0.2}, "Al 3p": {"electrons_per_atom": 2.8, "centre_eV": -1.83, "lower_mark_eV": -3.5, "upper_mark_eV": -0.7}}, "states_at_the_fermi_level_per_eV_per_atom": 0.84, "mean_states_per_eV_per_atom_in_ranges_from_the_fermi_level": {"−1.5 to 0 eV": 1.08, "−0.3 to 0 eV": 1.2, "0 to 0.3 eV": 0.84, "0 to 1.5 eV": 1.26}, "shares_at_the_fermi_level_percent": {"Sc 3d": 72, "Zr 4d": 12, "Al 3p": 4, "the rest": 12}, "states_at_the_fermi_level_per_eV_per_atom_of_its_element": {"Sc 3d": 0.81, "Zr 4d": 1.64, "Al 3p": 0.19}}, "ground_state": {"method": "r²SCAN", "program": "our DFT code", "energy_above_hull_meV_per_atom": 52, "magnetic_order": "ferrimagnetic"}, "notes_on_the_results": {"notes": ["Within 1.5 eV of the Fermi level the density of states, per eV and atom and averaged over about 0.1 eV, is highest (1.56) at +1.40 eV. Within 1.5 eV of the Fermi level it is lowest (0.73) at the lower end of that range."]}, "run_times": {"this_property": ["Our DFT code, r²SCAN single point with density of states (16 atoms, 192 k-points, 900-point k-mesh for the density of states, spin-polarised): 97 s on 16 vCPUs (AMD EPYC)."]}}